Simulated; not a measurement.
{"formula": "Sc4AsPS2", "space_group": "P2/m", "property": "plasma frequency and Fermi velocity", "method": {"name": "r²SCAN", "program": "The DFT code and BoltzTraP2 26.3.1", "known_error": "In our tests on 28 metals, its plasma frequencies missed the measured ones by 13% in the median and were mostly too high, most of all in the magnets Fe and FeSn, at 1.7 and 2.6 times the measured."}, "notes": ["BoltzTraP2 interpolated the bands from 2857 irreducible k-points. The sums over the Fermi surface are at 300 K, without spin–orbit coupling. The plasma frequency is Drude's, unscreened. All electrons are taken to have one mean free path λ, which isn't calculated. Correlations that make electrons heavier are left out."], "structure": {"cell": {"a": 6.507, "b": 3.75, "c": 6.509, "beta": 109.41}, "sites": [["Sc", "2m", 0.2432, 0, 0.7419], ["Sc", "2n", 0.2474, 0.5, 0.2552], ["As", "1a", 0, 0, 0], ["P", "1f", 0, 0.5, 0.5], ["S", "1e", 0.5, 0.5, 0], ["S", "1g", 0.5, 0, 0.5]], "relaxed_in": "r²SCAN", "starting_structure": "a calculated one from the Alexandria database"}, "values": {"plasma_frequency_eV": 4.71, "rms_fermi_velocity_1e5_m_per_s": 6.52, "resistivity_times_mean_free_path_1e-16_ohm_m2": 15.1, "lowest_plasma_frequency_eV": 4.7, "highest_plasma_frequency_eV": 4.74, "resistivity_times_mean_free_path_along_best_axis_1e-16_ohm_m2": 14.8, "resistivity_times_mean_free_path_along_worst_axis_1e-16_ohm_m2": 15.3}, "ground_state": {"method": "r²SCAN", "program": "dft", "energy_above_hull_meV_per_atom": 9, "magnetic_order": "none"}, "notes_on_the_results": {"notes": ["The plasma frequency is 4.74 eV at 3° from [10−1] and 4.70 across that direction, with a root mean square of 4.71. On their own k-mesh, these sums have 0.37 states per eV and atom at the Fermi level.", "The resistivity times λ is 14.8 × 10⁻¹⁶ Ω m² at 4° from [101], 15.1 at 4° from [10−1] and 15.3 along b, with a harmonic mean of 15.1."]}, "run_times": {"this_property": ["r²SCAN single point with band energies, 8 runs (8 atoms, 288 k-points): from 9 s (bands at 134 k-points) to 22 s (bands at 1,428 k-points) on 16 vCPUs (AMD EPYC), summing to 1.8 min.", "BoltzTraP2, band interpolation and Boltzmann transport, 4 runs (8 atoms, 4 bands): from 5 s (134 irreducible k-points) to 38 s (2,857 irreducible k-points) on 4 vCPUs (Intel Xeon), summing to 58 s.", "Together these used 33 vCPU-minutes."]}}